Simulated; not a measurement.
{"formula": "Ba6RhS2Cl3", "space_group": "C2/m", "property": "band gap", "method": {"name": "HSE06, without phonons or spin–orbit coupling", "program": "dft", "known_error": "In our tests HSE06 left no gap in two magnets that are measured to have one of about 1 eV or more."}, "notes": ["The calculation keeps the crystal's symmetry, so it could miss a gap that needs orbitals or charges to order, or atoms to pair.", "The remaining notes are on the crystal's structure and ground state.", "r²SCAN+rVV10 can give a metal moments that are too large, or that the real one lacks, and can choose the wrong order."], "caution": "Some of these results are doubtful; see the notes after them.", "structure": {"cell": {"a": 7.883, "b": 13.527, "c": 7.799, "beta": 109.96}, "sites": [["Ba", "4i", 0.2468, 0, 0.761], ["Ba", "8j", 0.2347, 0.1597, 0.2266], ["Rh", "2a", 0, 0, 0], ["S", "4g", 0, 0.3345, 0], ["Cl", "2d", 0, 0.5, 0.5], ["Cl", "4h", 0, 0.1773, 0.5]], "relaxed_in": "r²SCAN+rVV10", "starting_structure": "a calculated one from the Alexandria database"}, "values": {"band_gap_eV": 0.0}, "ground_state": {"method": "r²SCAN+rVV10", "program": "dft", "energy_above_hull_meV_per_atom": 32, "band_gap_eV": 0.0, "magnetic_order": "ferromagnetic"}, "notes_on_the_results": {"notes": ["It isn't counted as a half-metal in HSE06: the minority spin has a gap of 1.60 eV, but the Fermi level lies at or beyond its upper edge.", "HSE06's run for the gap ends with other moments than the ground state's: the net moment per formula unit goes from 0.86 to 2.00 μB."]}, "run_times": {"this_property": ["HSE06 single point with band energies (12 atoms, 36 k-points, bands at 12 k-points, spin-polarised): 2.8 min on 16 vCPUs (Intel Xeon).", "PBEsol+U single point (12 atoms, 8 k-points, spin-polarised): 13 s on 4 vCPUs (Intel Xeon).", "HSE06 single point (12 atoms, 36 k-points, spin-polarised): 84 s on 16 vCPUs (Intel Xeon).", "Together these used 67 vCPU-minutes."]}}